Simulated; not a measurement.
{"reaction": "GaEt3(SMe2) → GaEt3 + Me2S", "what": "Loss of SMe2 from (dimethyl sulfide)triethylgallium as a neutral molecule, in the gas", "ligands": {"Et": "ethyl", "SMe2": "dimethyl sulfide"}, "about": "Each species is calculated as one uncharged molecule in vacuum, in its lowest form found, whatever its form in a real solid, liquid or vapour. Molecules are chosen to fill series, and some have never been made.", "series": ["Loss of L from GaEt3L as a neutral molecule, in the gas", "Loss of SMe2 from Ga(SMe2)Z3 as a neutral molecule, in the gas"], "method": {"program": "The DFT code, in Gaussian basis sets, with all electrons and scalar relativity (X2C).", "structures": "Shapes, conformers and spins were searched with the learned potential OrbMol-v2. The lowest few of each spin were then relaxed in PBE0-D3(BJ), which also gave the harmonic vibrations. That used x2c-TZVPPall on C and H, and the energies' basis on other atoms.", "energies": "Single points on those structures, each with a search for lower electronic states, in x2c-TZVPPall (quadruple zeta from K on) with added diffuse functions, and with no counterpoise correction. Open shells are unrestricted, and so is a singlet where that lowers it. Each species has the spin that is lowest in ωB97M-V, which is the main method. ωB97M(2) is a double hybrid.", "CCSD(T)": "On restricted Hartree–Fock orbitals, in x2c-TZVPPall, plus MP2's change on going to x2c-QZVPPall with added diffuse functions. Hf to Hg instead have cc-pwCVTZ-PP and cc-pwCVQZ-PP, with core potentials. The valence is correlated, with any shells just under it, and the rest is frozen. It isn't extrapolated to a complete basis.", "thermal_terms": "An ideal gas at 1 bar, of rigid rotors with PBE0-D3(BJ)'s unscaled harmonic vibrations. The entropy of modes under about 100 cm⁻¹ is damped by Grimme's formula. Only one conformer counts, so entropies and free energies of floppy molecules are rough. All the methods share these terms, and the spin–orbit shift.", "charges_and_bond_orders": "Intrinsic charges and spin populations come from the DFT code's own form of intrinsic atomic orbitals, and bond orders are Wiberg–Mayer indices in similar orbitals.", "spin_orbit_coupling": "Only degenerate radicals' first-order lowering is counted, from their PBE0 orbitals, or for a free atom from the DFT code's built-in PBE atom."}, "check_against_measurements": "On 25 measured binding enthalpies of neutral ligands (mostly CO on transition metals, and amines and ethers on group 13), ωB97M-V is off by a mean of 13 kJ/mol (12%), and misses the marks that were set beforehand. Its changes between like molecules are 52% off, and 23 of the 27 clear ones have the right sign. The other methods' mean errors are PBE0-D3(BJ) 14% (a miss), r²SCAN-D4 17% (a miss), ωB97M(2) 27% (a miss), CCSD(T) 9.9% on 18. CCSD(T)'s leaves out 2 cases with a free Cu atom or opposed spins, withheld by a rule made after this check showed that such values can be far off.", "check_of_the_search": "Of 139 random reactions that were searched again, with 2.5 times the effort and other random starts, 0 of 263 species and 2 of 32 saddles came out over 4 kJ/mol lower. The largest fall in a barrier was 41 kJ/mol (13%). The reaction enthalpies moved by a mean of 0.1 kJ/mol (0.04%). That leaves out 1 whose repeat hadn't ended.", "products_less_reactants": {"enthalpy_at_298_K_kJ_per_mol": {"ωB97M-V": 56.9, "PBE0-D3(BJ)": 59.4, "r²SCAN-D4": 59.3, "ωB97M(2)": 58.2, "CCSD(T)": 59.3}, "agreement": "The 5 values agree on its sign. They span 3 kJ/mol, or 4% of ωB97M-V's.", "its_parts_kJ_per_mol": {"ωB97M-V electronic energy": 63.4, "spin–orbit shift": 0.0, "PBE0-D3(BJ) zero-point energy": -6.6, "heating to 298 K": 0.2}, "PBE0-D3(BJ)_entropy_at_298_K_J_per_mol_K": 165, "ωB97M-V_Gibbs_energy_at_1_bar_kJ_per_mol": {"298 K": 8, "500 K": -26, "700 K": -58}, "D3(BJ)_dispersion's_part_of_PBE0's_value_kJ_per_mol": 26.3}, "the_broken_bond_in_PBE0-D3(BJ)": {"ligand": "SMe2", "distances_Å": {"Ga–S": 2.595}, "bond_order": 0.43, "relaxed_force_constant_N_per_m": 37, "ligand's_intrinsic_charge_e": 0.28, "ligand's_Bader_charge_e": 0.11, "electronic_energy_to_part_the_unrelaxed_fragments_kJ_per_mol": 81, "their_relaxation_afterwards_kJ_per_mol": {"the rest": -14, "the ligand": -1}}, "ceilings_on_the_rate": {"method": "A rough ceiling, as no path was searched: the equilibrium constant, times the rate at which the two products would rejoin if every collision of hard spheres 5 Å across did so, and at most kT/h. A barrier to rejoining, a change of spin or the need to line up makes the real rate lower, perhaps by powers of ten. It's the forward rate alone, in the high-pressure limit, so a small molecule at a reactor's pressure can be far slower, and a surface far faster. The rates aren't checked against measurements, and an error of 10 kJ/mol changes one 8-fold at 300 °C. The methods share their entropies, whose error can be tenfold too, and isn't in the spread.", "200 °C": {"log10_of_the_rate_per_s": {"ωB97M-V": 12.1, "PBE0-D3(BJ)": 11.8, "r²SCAN-D4": 11.9, "ωB97M(2)": 12.0, "CCSD(T)": 11.9}, "spread_across_methods_in_powers_of_ten": 0.3, "in_ωB97M-V": {"set_by": "the products' parting", "ΔH_kJ_per_mol": 54, "log10_of_the_prefactor_of_exp(−ΔH/RT)_per_s": 18.1}}, "300 °C": {"log10_of_the_rate_per_s": {"ωB97M-V": 13.1, "PBE0-D3(BJ)": 12.9, "r²SCAN-D4": 12.9, "ωB97M(2)": 13.0, "CCSD(T)": 12.9}, "spread_across_methods_in_powers_of_ten": 0.1, "at the cap that kT/h sets": ["ωB97M-V"]}, "400 °C": "In every method it's at the cap that kT/h sets, 10^13.1 per s, so the energies don't limit it."}, "species": [{"species": "GaEt3(SMe2)", "name": "(dimethyl sulfide)triethylgallium", "formula": "C8H21GaS", "spin": "singlet", "starts_relaxed": {"by the learned potential": 48, "by DFT, until clearly higher": 2}, "in_PBE0-D3(BJ)": {"bonds_to_the_centre": [{"ligand": "Et", "count": 3, "distances_Å": {"Ga–C": 1.99}, "bond_order": 0.84, "relaxed_force_constant_N_per_m": 206, "ligand's_intrinsic_charge_e": -0.32}, {"ligand": "SMe2", "count": 1, "distances_Å": {"Ga–S": 2.595}, "bond_order": 0.43, "relaxed_force_constant_N_per_m": 37, "ligand's_intrinsic_charge_e": 0.28}], "angles_degrees": {"C–Ga–C": [117, 118, 119], "C–Ga–S": [97, 101]}, "centre's_charge_e": {"intrinsic": 0.69, "Bader": 1.28}, "dipole_moment_D": 3.38, "highest_filled_level_eV": -6.32, "orbital_gap_eV": 5.97, "zero_point_energy_kJ_per_mol": 713.0, "entropy_at_298_K_J_per_mol_K": 560, "strongest_harmonic_infrared_bands_[cm⁻¹,km/mol]": [[536, 66], [3019, 193], [3065, 64], [3074, 178], [3097, 137]], "atoms_Å": "Ga 0.000 0.000 0.000; C 2.019 0.867 -1.988; C 0.843 1.377 -1.163; H 2.818 0.462 -1.358; H 2.469 1.645 -2.613; H 1.715 0.054 -2.651; H 1.141 2.240 -0.558; H 0.060 1.756 -1.831; C -0.278 -2.930 0.395; C -0.149 -1.860 -0.683; H -1.113 -2.724 1.072; H -0.438 -3.931 -0.018; H 0.626 -2.989 1.009; H 0.706 -2.080 -1.329; H -1.029 -1.888 -1.337; C -1.163 1.997 1.898; C -1.357 0.595 1.332; H -0.245 2.076 2.489; H -1.984 2.309 2.551; H -1.081 2.742 1.102; H -1.439 -0.138 2.141; H -2.320 0.543 0.809; C 2.769 1.226 1.745; S 2.062 -0.409 1.521; C 1.354 -0.682 3.147; H 2.000 1.946 2.022; H 3.550 1.190 2.503; H 3.203 1.519 0.791; H 2.145 -0.725 3.895; H 0.835 -1.638 3.111; H 0.639 0.102 3.391"}}, {"species": "GaEt3", "name": "triethylgallium (TEGa)", "formula": "C6H15Ga", "spin": "singlet", "starts_relaxed": {"by the learned potential": 32, "by DFT, until clearly higher": 3}, "in_PBE0-D3(BJ)": {"bonds_to_the_centre": [{"ligand": "Et", "count": 3, "distances_Å": {"Ga–C": 1.974}, "bond_order": 0.86, "relaxed_force_constant_N_per_m": 217, "ligand's_intrinsic_charge_e": -0.29}], "angles_degrees": {"C–Ga–C": [120]}, "centre's_charge_e": {"intrinsic": 0.88, "Bader": 1.28}, "dipole_moment_D": 0.02, "highest_filled_level_eV": -6.82, "orbital_gap_eV": 6.27, "zero_point_energy_kJ_per_mol": 507.6, "entropy_at_298_K_J_per_mol_K": 442, "strongest_harmonic_infrared_bands_[cm⁻¹,km/mol]": [[552, 59], [561, 51], [3028, 222], [3091, 105], [3107, 108]], "atoms_Å": "Ga 0.000 0.000 0.000; C 2.707 -1.187 0.289; C 1.537 -1.037 -0.676; H 3.120 -0.216 0.574; H 2.404 -1.682 1.215; H 3.526 -1.773 -0.138; H 1.160 -2.021 -0.981; H 1.864 -0.566 -1.610; C -1.190 1.542 2.240; C 0.019 0.703 1.844; H -1.132 1.892 3.275; H -2.121 0.979 2.142; H -1.291 2.427 1.607; H 0.126 -0.157 2.516; H 0.945 1.273 1.975; C -1.428 -0.180 -2.598; C -1.562 0.319 -1.164; H -1.241 -1.256 -2.635; H -2.328 0.012 -3.190; H -0.595 0.302 -3.115; H -2.427 -0.145 -0.675; H -1.778 1.393 -1.146"}}, {"species": "Me2S", "name": "dimethyl sulfide", "formula": "C2H6S", "smiles": "CSC", "spin": "singlet"}], "run_times": ["search over shapes, conformers and spins, with the learned potential OrbMol-v2, 3 runs (9 to 31 atoms): 14 to 324 s each on 4 vCPUs (AMD EPYC).", "PBE0-D3(BJ) relaxations and vibrations, in the DFT code (31 atoms): 257 s on 16 vCPUs (AMD EPYC).", "single points in four functionals, with PBE0's charges and bond orders, in the DFT code (31 atoms): 127 s on 16 vCPUs (AMD EPYC).", "PBE0-D3(BJ) relaxations and vibrations, in the DFT code (22 atoms): 119 s on 8 vCPUs (AMD EPYC).", "single points in four functionals, with PBE0's charges and bond orders, in the DFT code (22 atoms): 74 s on 8 vCPUs (AMD EPYC).", "PBE0-D3(BJ) relaxations and vibrations, in the DFT code (9 atoms): 12 s on 4 vCPUs (AMD EPYC).", "single points in four functionals, with PBE0's charges and bond orders, in the DFT code (9 atoms): 29 s on 4 vCPUs (AMD EPYC).", "CCSD(T) in a triple-zeta basis, and MP2 in a quadruple-zeta one, in the DFT code (31 atoms): 45 s on one H200.", "CCSD(T) in a triple-zeta basis, and MP2 in a quadruple-zeta one, in the DFT code (22 atoms): 157 s on 32 vCPUs (AMD EPYC).", "CCSD(T) in a triple-zeta basis, and MP2 in a quadruple-zeta one, in the DFT code (9 atoms): 10 s on 8 vCPUs (AMD EPYC).", "PBE0-D3(BJ) single points of the two unrelaxed fragments, in the DFT code (22 atoms): 10 s on 8 vCPUs (AMD EPYC)."]}